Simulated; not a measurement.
{"formula": "Li4WO5", "space_group": "P-1", "property": "point defect", "of": {"defect": "O vacancy", "site": ["O", "2i", 0.2779, 0.0107, 0.249]}, "method": {"name": "DD-RSH-CAM supercell at one k-point, with the atoms held where r²SCAN left them after a search in PBEsol, and corrected for its size, with a higher spin's energy counted from its closed shell's by a second code", "program": "VASP 6.6.1, with our DFT code for the band gap and the permittivities, our DFT code for the energy of a higher spin against its closed shell, and pydefect 0.10.1 for the correction", "known_error": "Seven anion vacancies' levels were 0.2 eV from measured ones on average. None of those checks against measurement had a state whose energy was counted from its closed shell's by a second code, as one is here."}, "notes": ["Charges from +2 to 0 were calculated, in a supercell of 100 atoms whose images lie 10.1 Å apart. There, at one mean-value k-point, away from Γ, VASP relaxed eight defect structures with PBEsol, and then, with r²SCAN, the best at each charge that the defect held. A relaxation stops, often at its first step in the second functional, once it is predicted to gain under 4 meV more in the first or 8 meV in the second, and that gain is counted. One that runs out of steps may have up to 50 meV left. The size correction (after Kumagai and Oba) uses a static permittivity of 15 to 23 by axis. Of three sites it is on the one that is lowest at a charge of +2, by 0.39 and 0.46 eV in PBEsol. Its other charges were started only there, and on another site its levels may differ. Of the five sites that O has, only three were calculated.", "The remaining notes are on the crystal's structure and ground state.", "In a wide-gap oxide of Ti, V, Nb, Ta, Mo or W, the gap in r²SCAN is typically 0 to 15% below the measured edge of absorption, by our tests."], "caution": "Some of these results are doubtful; see the notes after them.", "structure": {"cell": {"a": 5.059, "b": 5.094, "c": 7.703, "alpha": 108.5, "beta": 101.8, "gamma": 101.29}, "sites": [["Li", "1a", 0, 0, 0], ["Li", "1f", 0.5, 0, 0.5], ["Li", "2i", 0.0703, 0.1929, 0.6977], ["Li", "2i", 0.1945, 0.3846, 0.3893], ["Li", "2i", 0.2788, 0.5965, 0.0982], ["W", "2i", 0.3917, 0.7795, 0.7821], ["O", "2i", 0.0737, 0.6094, 0.8451], ["O", "2i", 0.1663, 0.8118, 0.5722], ["O", "2i", 0.2779, 0.0107, 0.249], ["O", "2i", 0.3684, 0.1752, 0.9583], ["O", "2i", 0.4494, 0.4313, 0.664]], "relaxed_in": "r²SCAN", "starting_structure": "a calculated one from the Open Quantum Materials Database"}, "values": {"host_band_gap_eV": 6.64, "stable_charges": [2, 1, 0], "further_charges_may_be_stable": true, "transition_levels": [{"charges": "+2/+1", "above_valence_band_eV": 4.82, "below_conduction_band_eV": 1.81}, {"charges": "+1/0", "above_valence_band_eV": 5.29, "below_conduction_band_eV": 1.35}]}, "ground_state": {"method": "r²SCAN", "program": "our DFT code", "energy_above_hull_meV_per_atom": 0, "magnetic_order": "none"}, "notes_on_the_results": {"notes": ["VASP then ran DD-RSH-CAM on three of the defect's structures and on the perfect cell, with the atoms held. Those are the states that were stable in r²SCAN or might become so, and the hybrid hasn't tested any other charge. The valence-band top is the perfect cell's highest level, moved by r²SCAN's step from its k-point to the true top, and the gap of 6.6 eV is DD-RSH-CAM's by our DFT code. These values leave out spin–orbit coupling, which narrows the ground state's gap by 0.07 eV. DD-RSH-CAM's share of exact exchange falls from 100% at short range to 27% at long range, which is the inverse of the crystal's electronic permittivity, and is half way between at 0.3 Å. Where a band edge is made of d levels whose shell isn't full, DD-RSH-CAM's gap can be far too wide: by 1 to 3 eV in the monoxides from MnO to NiO (Liu et al., 2020, J. Phys.: Condens. Matter 32, 015502). In our tests it is 0.7 eV too wide in TiO₂, whose shell is empty, and in LiCoO₂, whose cobalt has no moment, it is 6.5 eV where HSE06 gives 4.2.", "As the Fermi level rises through the gap, the defect's charge goes from +2 to +1, then 0. (+2/+1) lies 4.82 eV above the valence-band top and 1.81 eV below the conduction-band bottom. (+1/0) lies 5.29 eV above the valence-band top and 1.35 eV below the conduction-band bottom. No negative state was found to be stable in the gap.", "Counting from the valence-band top, the study from r²SCAN's energies, in HSE06's gap of 5.1 eV, has (+2/+1) at 3.77 eV; (+1/0) at 4.31 eV. That puts (+2/+1) 1.29 eV and (+1/0) 0.75 eV below HSE06's conduction-band bottom.", "At a charge of +2, its nearest W (at first 1.90 Å away) moves about 0.3 Å outwards, and its 5 nearest Li (at first 2.04 to 2.11 Å away) move about 0.25 Å outwards. At a charge of +1, with one unpaired electron and 69% of the atoms' spin on one W, its nearest W (at first 1.90 Å away) moves about 0.2 Å outwards, and its 5 nearest Li (at first 2.04 to 2.11 Å away) move about 0.2 Å outwards. At a charge of 0, with two unpaired electrons and 58% of the atoms' spin on one W, its nearest W (at first 1.90 Å away) moves about 0.05 Å outwards, and its 5 nearest Li (at first 2.04 to 2.11 Å away) move about 0.2 Å outwards.", "Where a closed shell's last filled and first empty orbitals lay close in energy and were at least partly localised, our DFT code relaxed it in r²SCAN both without spin and as a triplet. For the charge of 0, where they lay 0.65 eV apart, the triplet lies 0.09 eV higher than the closed shell. So the spin at 0 is unsure in r²SCAN. Our DFT code then ran DD-RSH-CAM on both spins, each held at its own structure in r²SCAN. The higher spin's energy is VASP's for the closed shell plus our DFT code's difference, and its atoms' spins are our DFT code's, by Hirshfeld's partition. In DD-RSH-CAM the triplet at 0 is 0.11 eV lower than the closed shell, and takes its place. That is too near for DD-RSH-CAM to settle the spin. No state with opposed spins and no net moment was sought.", "At a charge of 0, DD-RSH-CAM leaves a force of 0.9 eV/Å, net of any in the perfect cell, on an atom, so that state might gain up to some tenths of an eV by relaxing.", "No run was made at a negative charge, since the search stops where PBEsol shows no level of the defect's own for more electrons, so such a state isn't ruled out.", "Each charge's spin was chosen at a k-point that splits degenerate levels, and in PBEsol unless another came close there or a triplet was run as above, so a higher one may be the true one.", "The remaining notes are on the crystal's structure and ground state.", "Learned potentials relaxed some other structures of this formula and put them higher, and DFT didn't calculate them, so one may still be lower."]}, "run_times": {"this_property": ["Our DFT code, r²SCAN DFPT permittivity and Born charges with their ground state (20 atoms, 72 k-points, further k-points of its own for the field's response): 15 s on 16 vCPUs (AMD EPYC).", "Our DFT code, RPA@r²SCAN dielectric matrix at one q-point with its ground state (20 atoms, 4 k-points, 738 empty bands, 150 eV screening cutoff): 26 s on 16 vCPUs (Intel Xeon).", "Our DFT code, DD-RSH-CAM single point (20 atoms, 40 k-points): 74 s on 16 vCPUs (Intel Xeon).", "Our DFT code, DD-RSH-CAM's screened stand-in single point with band energies (20 atoms, 40 k-points, bands at 7 k-points): 90 s on 16 vCPUs (AMD EPYC).", "Our DFT code, r²SCAN single point (20 atoms, 72 k-points): 14 s on 4 vCPUs (AMD EPYC).", "Our DFT code, HSE06 single point with band energies (20 atoms, 40 k-points, bands at 7 k-points): 95 s on 16 vCPUs (AMD EPYC).", "Our DFT code, r²SCAN single point with band energies (20 atoms, 120 k-points, bands at 4 k-points): 5 s on 16 vCPUs (AMD EPYC).", "Our DFT code, r²SCAN DFPT Γ-point phonons, permittivity and Born charges with their ground state (20 atoms, 72 k-points, further k-points of its own for the field's response): 46 s on 16 vCPUs (AMD EPYC).", "pydefect, finite-size charge corrections, 10 runs: 2 to 3 s each on 4 vCPUs (AMD EPYC), summing to 22 s.", "Our DFT code, r²SCAN relaxation of a supercell's atoms, to compare its spins, 2 runs (99 atoms, 1 k-point): 96 s (2 steps) and 11 min (spin-polarised, 7 steps) on 4 vCPUs (Intel Xeon).", "Our DFT code, DD-RSH-CAM single point of a supercell, to compare its spins, 2 runs (99 atoms, 1 k-point): 3.2 min and 7.7 min (spin-polarised) on 4 vCPUs (Intel Xeon).", "Its runs, timed or not, include those on the perfect crystal, and the semilocal search for the defect's structures."]}}